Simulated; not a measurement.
{"formula": "LaHo3S6", "space_group": "P2_1/m", "property": "electronic permittivity and Born charges", "method": {"name": "HSE06 perturbation theory, with the ions held, on the structure from r²SCAN", "program": "our DFT code", "known_error": "In our tests of HSE06 on 19 crystals without moments, the electronic permittivity was typically 2% from the measured one, and at worst 35% too low, but no tested crystal had 4f in the core."}, "notes": ["The indices and the reflectance, at normal incidence, hold well below the gap and above the vibrations, and the polarisability is by Clausius and Mossotti's relation. A single permittivity is a mean over directions, and the single index and the reflectance follow from the mean electronic permittivity. The principal indices are listed lowest first, and the birefringence is their spread.", "Tensors have x along a and y in the plane of a and b, and a Born tensor is that of the atom at its site's listed position, with a row for each direction of the field. An element's sites are numbered in the structure's order.", "The structure's stability wasn't tested in HSE06.", "The remaining notes are on the crystal's structure and ground state.", "Ho is calculated as trivalent, with its 4f electrons held in the core, so their moment and levels are left out. Its PAW file is pslibrary's, regenerated with an added f projector that was set by agreement with VASP.", "The gap in r²SCAN is typically 20 to 30% too narrow, by our tests."], "caution": "Some of these results are doubtful; see the notes after them.", "values": {"electronic_permittivity": 5.97, "refractive_index": 2.44, "principal_refractive_indices": [2.42, 2.453, 2.458], "birefringence": 0.038, "reflectance_below_the_gap": 0.176, "electronic_polarisability_Å3_per_formula_unit": 35.3, "electronic_permittivity_tensor": [[5.88, 0, -0.06], [0, 6.02, 0], [-0.06, 0, 6.02]], "born_charges_e": [{"site": "La", "mean": 4.0, "tensor": [[3.95, 0, -0.18], [0, 4.04, 0], [-0.34, 0, 3.99]]}, {"site": "Ho1", "mean": 3.86, "tensor": [[3.83, 0, -0.25], [0, 4.28, 0], [-0.08, 0, 3.46]]}, {"site": "Ho2", "mean": 3.91, "tensor": [[3.07, 0, 0.29], [0, 4.16, 0], [0.09, 0, 4.51]]}, {"site": "Ho3", "mean": 3.73, "tensor": [[3.87, 0, 0.08], [0, 3.62, 0], [0.33, 0, 3.72]]}, {"site": "S1", "mean": -2.58, "tensor": [[-2.4, 0, -0.31], [0, -2.95, 0], [-0.32, 0, -2.38]]}, {"site": "S2", "mean": -2.66, "tensor": [[-3.14, 0, -0.02], [0, -2.37, 0], [0.01, 0, -2.47]]}, {"site": "S3", "mean": -2.46, "tensor": [[-2.56, 0, 0.42], [0, -2.29, 0], [0.26, 0, -2.55]]}, {"site": "S4", "mean": -2.63, "tensor": [[-2.77, 0, -0.4], [0, -3.02, 0], [-0.22, 0, -2.09]]}, {"site": "S5", "mean": -2.55, "tensor": [[-1.88, 0, 0.18], [0, -2.56, 0], [0.23, 0, -3.22]]}, {"site": "S6", "mean": -2.62, "tensor": [[-1.96, 0, 0.2], [0, -2.91, 0], [0.05, 0, -2.98]]}]}, "structure": {"cell": {"a": 11.066, "b": 3.997, "c": 11.337, "beta": 108.82}, "sites": [["La", "2e", 0.0512, 0.25, 0.1955], ["Ho", "2e", 0.1613, 0.25, 0.588], ["Ho", "2e", 0.4451, 0.25, 0.3334], ["Ho", "2e", 0.6788, 0.25, 0.0012], ["S", "2e", 0.1211, 0.25, 0.9632], ["S", "2e", 0.393, 0.25, 0.5563], ["S", "2e", 0.478, 0.25, 0.111], ["S", "2e", 0.7298, 0.25, 0.7702], ["S", "2e", 0.8017, 0.25, 0.2513], ["S", "2e", 0.9178, 0.25, 0.5916]], "relaxed_in": "r²SCAN", "starting_structure": "a calculated one from the Materials Project"}, "ground_state": {"method": "r²SCAN", "program": "our DFT code", "energy_above_hull_meV_per_atom": 0, "magnetic_order_without_4f_moments": "none"}, "notes_on_the_results": {"notes": ["The field's k-mesh was a little too coarse. So HSE06's response is corrected by two thirds of the change that r²SCAN shows from that mesh to a converged one, since HSE06's electronic permittivity changed by about that share in our tests. Uncorrected, the mean electronic permittivity is 5.91.", "Where the gap without exact exchange is narrow or closed, as it is here, HSE06's electronic permittivity can be far off."]}, "run_times": {"this_property": ["Our DFT code, HSE06 single point (20 atoms, 18 k-points): 4.1 min on 16 vCPUs (AMD EPYC).", "Our DFT code, HSE06 DFPT permittivity and Born charges with their ground state (20 atoms, 18 k-points): 19 min on 32 vCPUs (AMD EPYC).", "Our DFT code, r²SCAN DFPT permittivity and Born charges with their ground state, 2 runs (20 atoms): 1.7 min (18 k-points) and 8.4 min (48 k-points, 336-point k-mesh for the field's response in a reduced basis) on 16 vCPUs (AMD EPYC).", "Together these used 14 vCPU-hours."]}}